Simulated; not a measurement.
{"formula": "TlCu2F4", "space_group": "C2/c", "property": "Bader charges", "method": {"name": "r²SCAN+U (U = 3 eV on Cu), with Bader's analysis of the density", "program": "our DFT code", "known_error": "In our tests on over 100 crystals, our DFT code's and VASP's mean charges of an element differed by 0.01 e in the median, and by about 0.3 e at most, in perchlorates, where our DFT code's match a calculation with all the electrons."}, "notes": ["Sites are numbered by element in the order of the structure's list, and are given only where an element's atoms differ by 0.05 e or more.", "A Bader charge is not an oxidation state: in a salt it's usually smaller, and in an alloy it also counts how the atoms share the space.", "Our own script averages the atoms' charges, and gives any maximum of the density on a bond between two like atoms of a non-metal or metalloid to those atoms.", "The values leave out spin–orbit coupling.", "The remaining notes are on the crystal's structure and ground state.", "In our tests on five chlorides and bromides, the gap in r²SCAN with a U was up to 1.5 eV too narrow. We have tested no fluoride, whose gap may be several eV too narrow.", "r²SCAN+U can choose the wrong magnetic order, or give one to a crystal that really has none.", "Where Cu is beyond divalent, the gap and the moments can be false: r²SCAN with a U gave both to LaCuO₃, whose films are paramagnetic metals (Wang et al., arXiv:2504.07369, 2025).", "With a U, an order of the d orbitals can distort a crystal far more than it really does."], "caution": "The crystal's structure or ground state is in some doubt; see the notes after the results.", "structure": {"cell": {"a": 8.166, "b": 10.721, "c": 5.804, "beta": 125.38}, "sites": [["Tl", "4e", 0, 0.3795, 0.25], ["Cu", "4a", 0, 0, 0], ["Cu", "4c", 0.25, 0.25, 0], ["F", "8f", 0.1159, 0.1859, 0.628], ["F", "8f", 0.2348, 0.4138, 0.8599]], "relaxed_in": "r²SCAN+U (U = 3 eV on Cu)", "starting_structure": "a calculated one from the Alexandria database"}, "values": {"mean_charges_e": {"Tl": 0.89, "Cu": 1.06, "F": -0.76}, "charges_of_unlike_sites_e": {"Cu1": 0.8, "Cu2": 1.33}, "mean_basin_volumes_Å3": {"Tl": 26.3, "Cu": 12.2, "F": 13.2}}, "ground_state": {"method": "r²SCAN+U", "program": "our DFT code", "energy_above_hull_meV_per_atom": 98, "magnetic_order": "antiferromagnetic", "kind_of_order_is_decided_in_this_method": false}, "notes_on_the_results": {"notes": ["The remaining notes are on the crystal's structure and ground state.", "The crystal's relaxation began in space group I4_1/a with 14 atoms in the primitive cell, and didn't keep that symmetry.", "The lowest calculated mixture of competing phases rests on the fitted energy of Cu, with which that metal's compounds are usually off by 0.1 eV for each of its atoms, and seldom by over 0.3. Alloys and other metal-rich compounds of Cu are left out in r²SCAN+U, and one of them might lower the mixture.", "Against the structure on which the magnetic orders were first compared, the lowest one's relaxation strains the crystal by up to 13.7% and shifts atoms by up to 0.21 Å."]}, "run_times": {"this_property": ["Our DFT code, r²SCAN+U single point with Bader charges (28 atoms, 216 k-points, spin-polarised): 2.9 min on 16 vCPUs (Intel Xeon)."]}}